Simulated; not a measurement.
{"formula": "CuMgO2", "space_group": "I4_1/amd", "property": "magnetic ground state among collinear orders", "method": {"name": "r²SCAN", "program": "dft", "known_error": "On insulators without a U in our tests, it told rightly whether a magnet has a net moment or is an antiferromagnet in 124 of 135, missed measured ordered moments by 0.4 μB on average, and gave an order to 9 of 22 that really have none. Its competing phases and elements may have used one too. Put on one zero, their energies agreed within 0.13 meV per atom in nine of ten, but about one magnetic run in fifty ended in another state."}, "notes": ["The moments are spins alone, and a site's is that within a sphere whose radius is about 0.4 of its atom's shortest bond."], "caution": "Some of these results are doubtful; see the notes after them.", "values": {"magnetic_order": "antiferromagnetic", "kind_of_order_is_decided_in_this_method": true, "net_moment_μB_per_formula_unit": 0.0, "site_moments_μB": {"Cu": [0.53, -0.53]}, "list_of_orders": [{"order": "the ground state's order (spins opposed in half of the Cu–Cu pairs at 3.09 Å and all at 4.03 Å)", "energy_meV_per_magnetic_atom": -102}, {"order": "spins opposed in 3/4 of the Cu–Cu pairs at 3.09 Å and half at 4.03 Å", "energy_meV_per_magnetic_atom": -29}, {"order": "spins opposed in 1/4 of the Cu–Cu pairs at 3.09 Å and half at 4.03 Å", "energy_meV_per_magnetic_atom": -29}, {"order": "parallel spins", "energy_meV_per_magnetic_atom": 0}]}, "structure": {"origin_choice": 2, "cell": {"a": 4.013, "c": 9.468}, "sites": [["Cu", "4a", 0, 0.75, 0.125], ["Mg", "4b", 0, 0.25, 0.375], ["O", "8e", 0, 0.25, 0.1423]], "relaxed_in": "r²SCAN", "starting_structure": "a calculated one from the Alexandria database"}, "ground_state": {"method": "r²SCAN", "program": "dft", "energy_above_hull_meV_per_atom": 67}, "notes_on_the_results": {"notes": ["By their coarse meshes of k-points, the list's energies can be several meV off.", "Another structure of this formula, one from the Materials Project in space group Cmme, lies 29 meV per atom below the crystal.", "Spins are opposed in half of the Cu–Cu pairs at 3.10 Å and in all at 4.01 Å. The spins form (110) layers 1.4 Å apart, two up and two down. The pairs that O bridges at over 140° are Cu–O–Cu at 4.01 Å (171°), all opposed.", "This is the lowest state found from seven collinear starts. The list's distances and energies, per Cu, are from rougher runs with fewer k-points, on the structure relaxed from parallel spins. With the two compared states relaxed and with the full k-points, this state lies 106 meV per Cu below parallel spins. The list leaves out further states, from +1.5 up. In the list, the state at 0 is a metal.", "Without a U, the gap in r²SCAN of a compound with moments on an open d shell can be several times too narrow."]}}